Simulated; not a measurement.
{"formula": "La3MgTi4O12", "space_group": "P1", "property": "electric field gradients and quadrupole couplings", "method": {"name": "r²SCAN+U (U = 1.4 eV on Ti)", "program": "dft", "known_error": "In our tests on 74 crystals, none a known magnet or with a U, 83 quadrupole couplings lay typically 10% from the measured ones, but small ones can be far off, and in four salts with nearly degenerate d orbitals Fe's Mössbauer splittings were mostly 1.6 to 3 times too large."}, "notes": ["The gradients are for atoms at rest. Vzz is the tensor's principal value of largest size. A coupling is the size of eQVzz/h, for the isotope's tabulated quadrupole moment Q (Stone, IAEA, INDC(NDS)-0833, 2021). A site's number counts its element's sites in the structure's order.", "The gradients are those of the magnetic state, whose order, uneven filling of the orbitals or slight distortion can give a site a gradient or an asymmetry that the structure's symmetry forbids. Where it makes a site's atoms differ, the largest is given. An NQR line leaves out the hyperfine field of that order, which would split it.", "The remaining notes are on the crystal's structure and ground state.", "r²SCAN+U can choose the wrong magnetic order, or give one to a crystal that really has none.", "A U can give moments to a compound with one d electron that really has none, as it does the metal SrVO₃, and VO₂, whose ions really pair.", "With a U, an order of the d orbitals can distort a crystal far more than it really does."], "caution": "Some of these results are doubtful; see the notes after them.", "values": {"sites": {"La1": {"Vzz_1e21_V_per_m2": 8.78, "asymmetry": 0.16, "Vzz_axis": "at 86° to its shortest bond (to O)", "isotope": "139La", "quadrupole_coupling_size_MHz": 43.7, "highest_NQR_line_MHz": 9.34}, "La2": {"Vzz_1e21_V_per_m2": 9.12, "asymmetry": 0.57, "Vzz_axis": "at 72° to its shortest bond (to O)", "isotope": "139La", "quadrupole_coupling_size_MHz": 45.4, "highest_NQR_line_MHz": 9.4}, "La3": {"Vzz_1e21_V_per_m2": -19.0, "asymmetry": 0.58, "Vzz_axis": "at 38° to its shortest bond (to O)", "isotope": "139La", "quadrupole_coupling_size_MHz": 94.5, "highest_NQR_line_MHz": 19.5}, "Mg": {"Vzz_1e21_V_per_m2": -2.01, "asymmetry": 0.11, "isotope": "25Mg", "quadrupole_coupling_size_MHz": 9.67, "highest_NQR_line_MHz": 2.89}, "Ti1": {"Vzz_1e21_V_per_m2": 3.74, "asymmetry": 0.78, "isotope": "49Ti", "quadrupole_coupling_size_MHz": 22.3, "highest_NQR_line_MHz": 4.47}, "Ti2": {"Vzz_1e21_V_per_m2": -2.36, "asymmetry": 0.6, "isotope": "49Ti", "quadrupole_coupling_size_MHz": 14.1, "highest_NQR_line_MHz": 2.9}, "Ti3": {"Vzz_1e21_V_per_m2": -3.43, "asymmetry": 0.98, "isotope": "49Ti", "quadrupole_coupling_size_MHz": 20.5, "highest_NQR_line_MHz": 3.93}, "Ti4": {"Vzz_1e21_V_per_m2": 4.87, "asymmetry": 0.84, "isotope": "49Ti", "quadrupole_coupling_size_MHz": 29.1, "highest_NQR_line_MHz": 5.76}, "O1": {"Vzz_1e21_V_per_m2": 2.13, "asymmetry": 0.65, "isotope": "17O", "quadrupole_coupling_size_MHz": 1.32, "highest_NQR_line_MHz": 0.369}, "O2": {"Vzz_1e21_V_per_m2": -1.61, "asymmetry": 0.33, "isotope": "17O", "quadrupole_coupling_size_MHz": 0.998, "highest_NQR_line_MHz": 0.293}, "O3": {"Vzz_1e21_V_per_m2": 1.55, "asymmetry": 0.61, "isotope": "17O", "quadrupole_coupling_size_MHz": 0.96, "highest_NQR_line_MHz": 0.271}, "O4": {"Vzz_1e21_V_per_m2": -0.66, "asymmetry": 0.7, "isotope": "17O", "quadrupole_coupling_size_MHz": 0.41, "highest_NQR_line_MHz": 0.114}, "O5": {"Vzz_1e21_V_per_m2": 1.36, "asymmetry": 1.0, "isotope": "17O", "quadrupole_coupling_size_MHz": 0.84, "highest_NQR_line_MHz": 0.222}, "O6": {"Vzz_1e21_V_per_m2": 2.12, "asymmetry": 0.72, "isotope": "17O", "quadrupole_coupling_size_MHz": 1.31, "highest_NQR_line_MHz": 0.363}, "O7": {"Vzz_1e21_V_per_m2": 1.02, "asymmetry": 0.96, "isotope": "17O", "quadrupole_coupling_size_MHz": 0.632, "highest_NQR_line_MHz": 0.168}, "O8": {"Vzz_1e21_V_per_m2": -1.11, "asymmetry": 0.96, "isotope": "17O", "quadrupole_coupling_size_MHz": 0.687, "highest_NQR_line_MHz": 0.183}, "O9": {"Vzz_1e21_V_per_m2": -0.83, "asymmetry": 0.75, "isotope": "17O", "quadrupole_coupling_size_MHz": 0.517, "highest_NQR_line_MHz": 0.143}, "O10": {"Vzz_1e21_V_per_m2": 1.3, "asymmetry": 0.85, "isotope": "17O", "quadrupole_coupling_size_MHz": 0.805, "highest_NQR_line_MHz": 0.218}, "O11": {"Vzz_1e21_V_per_m2": -2.17, "asymmetry": 0.43, "isotope": "17O", "quadrupole_coupling_size_MHz": 1.34, "highest_NQR_line_MHz": 0.39}, "O12": {"Vzz_1e21_V_per_m2": -2.31, "asymmetry": 0.51, "isotope": "17O", "quadrupole_coupling_size_MHz": 1.43, "highest_NQR_line_MHz": 0.41}}}, "structure": {"cell": {"a": 5.522, "b": 5.523, "c": 7.906, "alpha": 90.48, "beta": 90.67, "gamma": 90.25}, "sites": [["La", "1a", 0, 0, 0], ["La", "1a", 0.0811, 0.0118, 0.4993], ["La", "1a", 0.5772, 0.4948, 0.498], ["Mg", "1a", 0.5195, 0.4911, 0.9955], ["Ti", "1a", 0.0416, 0.501, 0.2408], ["Ti", "1a", 0.0491, 0.5025, 0.7577], ["Ti", "1a", 0.5384, 0.9972, 0.2415], ["Ti", "1a", 0.5414, 0.0028, 0.7562], ["O", "1a", 0.0116, 0.5752, 0.5047], ["O", "1a", 0.1224, 0.4391, 0.9902], ["O", "1a", 0.2288, 0.806, 0.7755], ["O", "1a", 0.2386, 0.8096, 0.2209], ["O", "1a", 0.3202, 0.2934, 0.2998], ["O", "1a", 0.3248, 0.3004, 0.6974], ["O", "1a", 0.55, 0.1186, 0.993], ["O", "1a", 0.5498, 0.928, 0.5071], ["O", "1a", 0.7334, 0.6752, 0.1836], ["O", "1a", 0.7367, 0.6827, 0.8135], ["O", "1a", 0.8311, 0.193, 0.2817], ["O", "1a", 0.8453, 0.2143, 0.7189]], "relaxed_in": "r²SCAN+U (U = 1.4 eV on Ti)", "starting_structure": "a calculated one from the Materials Project"}, "ground_state": {"method": "r²SCAN+U", "program": "dft", "energy_above_hull_meV_per_atom": 47, "magnetic_order": "ferrimagnetic", "kind_of_order_is_decided_in_this_method": false}, "notes_on_the_results": {"notes": ["Where the asymmetry is near 1, Vzz's sign and axis say little.", "The remaining notes are on the crystal's structure and ground state.", "The crystal's relaxation began in space group Amm2 with 20 atoms in the primitive cell, and didn't keep that symmetry.", "The magnetic order is undecided, since the runs disagree on how the lowest states rank.", "Against the structure on which the magnetic orders were first compared, the lowest one's relaxation strains the crystal by up to 1.2% and shifts atoms by up to 0.28 Å.", "The electrons with a U may settle in several states, and this is the lowest that a search found in this cell."]}, "run_times": {"this_property": ["r²SCAN+U single point with electric field gradients (20 atoms, 150 k-points, spin-polarised): 89 s on 16 vCPUs (AMD EPYC)."]}}